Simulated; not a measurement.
{"formula": "PtHg2", "space_group": "P4/mmm", "property": "relaxed structure and ground state", "method": {"name": "PBEsol", "program": "dft", "in_general": "The crystal is relaxed with density functional theory in a plane-wave PAW code, using PBEsol, a GGA functional, with spin. DFT starts from a learned potential's guess (PET-MAD or PET-OMat) where that lies near the starting structure, and from the starting structure too where the guess goes far. A few collinear magnetic orders are tried wherever a moment survives, and the relaxation keeps the starting symmetry unless such an order lowers it. All this is at 0 K, for perfectly ordered crystals, without zero-point energy, spin–orbit coupling, a Hubbard U or long-range dispersion forces."}, "structure": {"cell": {"a": 4.725, "c": 2.927}, "sites": [["Pt", "1a", 0, 0, 0], ["Hg", "2e", 0, 0.5, 0.5]], "relaxed_in": "PBEsol", "starting_structure": "a measured one from the Crystallography Open Database", "before_relaxation": {"space_group": "P4/mmm", "cell": {"a": 4.687, "c": 2.913}, "sites": [["Pt", "1a", 0, 0, 0], ["Hg", "2e", 0, 0.5, 0.5]]}}, "values": {"volume_Å3_per_atom": 21.78, "density_g_per_cm3": 15.15, "formation_energy_eV_per_atom": -0.106, "band_gap_eV": 0.0, "magnetic_order": "none"}, "measured": ["Measured at an unlisted temperature: a = 4.687 Å and c = 2.913 Å (Monatshefte für Chemie 84, 211, 1953; COD 1523216). The relaxed volume is 2.1% larger."], "notes_on_the_results": {"notes": ["Relaxed PtHg₂: space group P4/mmm, 3 atoms in the primitive cell, 21.78 Å³ per atom, 15.15 g/cm³", "Neighbours: Pt has 8 Hg at 2.78 Å and 2 Pt at 2.93 Å. Hg has 4 Pt at 2.78 Å and 6 Hg (2 at 2.93 and 4 at 3.34 Å).", "Formation energy: −0.106 eV per atom, from fcc Pt (space group Fm-3m) and solid Hg (space group R-3m).", "Magnetism: no moments. No lower state came from starting with parallel spins.", "Band gap (PBEsol): none, so it is a metal. The density of states at the Fermi level, averaged over about 0.1 eV, is 0.31 per eV per atom."]}, "run_times": {"this_calculation": ["PBEsol single point, 4 runs (3 atoms): from 2 s (128 k-points, spin-polarised) to 5 s (504 k-points, spin-polarised, light settings) on 4 vCPUs, summing to 14 s.", "PBEsol relaxation, 2 runs (3 atoms, 5 steps): 10 s (576 k-points) and 27 s (3,136 k-points) on 4 vCPUs (AMD EPYC).", "PBEsol single point with band energies (3 atoms, 648 k-points, bands at 301 k-points): 6 s on 4 vCPUs (AMD EPYC).", "Together these used 3.8 vCPU-minutes."]}}